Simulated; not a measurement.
{"film": "amorphous WO₃", "guest": "Li", "charge": "+1", "method": "Plane-wave PAW DFT in our DFT code, at Γ, in fixed periodic cells with one added atom of the guest. Many starts were proposed by a learned potential, and r²SCAN found every structure here, with a cutoff of 330 eV, coarse grids and a held total spin. Energies are single points at those structures, with a free spin and the program's search for lower electronic states, in r²SCAN, r²SCAN+rVV10 and PBEsol at 570 eV, and in HSE06 and DD-PBE0 at 510 eV. (The cutoffs are smooth, and the program's warnings quote their upper ends, 10% higher.) Another method may prefer another site, spin or path than r²SCAN's. DD-PBE0 is PBE0 with 1/ε∞ of exact exchange, here 0.29. A full shell with a wide gap was tested for a magnetic state only in r²SCAN. There is no spin–orbit coupling, and no thermal or zero-point term. A cell's highest filled and lowest empty Kohn–Sham levels are given where they lie at the guest, shifted for its images, which can put them outside the gap.", "cells": "The film is modelled by 6 periodic cells, with no surface, which were chosen from 7 for a low energy and a wide gap. First the learned potential PET-MAD-S 1.6 quenched them from the melt at a median rate of about 70 K/ps, with springs to keep hot anions from pairing. r²SCAN, in an earlier build of our DFT code, then aged each by keeping whichever of over 100 local disturbances lowered it, and r²SCAN+rVV10 relaxed it to zero stress. The cells that are wide enough to use are open ones, with large voids and many terminal O. This record uses 2 of them.", "check_against_measurements": "This film and charge haven't been checked. In the method's main check, which it missed, singly charged ions' barriers in SiO₂ and As₂Se₃ were about a quarter too low. Six looser comparisons were from 56% too low to 31% too high, and four disputed or doubtful measurements were missed by factors of 2 to 9.", "known_errors": "Cells' barriers scatter by a median 21% of their mean. A missed chain leaves a barrier too high, and a missed site too low. Searched twice as hard from another seed, 11 barriers under 2.8 eV moved by a mean of 7% (37% at worst). Higher ones are usually too high: 11 moved by a mean of 12% (39% at worst), mostly downwards. The RPA, at r²SCAN's structures, differed from 113 full shells' barriers by a mean of 4%, and VASP's r²SCAN from 14 barriers by 1%. In cells four times as large, 9 barriers at charge +1 moved by a mean of 1.4%, and 3 other saddles weren't found again. Real films have rarer and deeper traps, and other defects, than a few small cells do.", "film_alone": {"atoms_in_a_cell": {"O": 81, "W": 27}, "density_g_per_cm3": 5.0, "gap_at_Γ_eV": {"r²SCAN": 2.71, "r²SCAN+rVV10": 2.71, "PBEsol": 2.35, "HSE06": 3.7, "DD-PBE0": 4.81}}, "definitions": "A cell's barrier is the highest top on the lowest chain of hops found that takes the guest from its lowest site to a site at least 10 Å away, and counts from the lowest site. The search, in r²SCAN, pulled the guest from the low sites in many directions, ran elastic bands between some of them, converged the saddles that mattered, and relaxed to both sides of each. The other methods were run only at the first site and r²SCAN's one or two highest tops, so they can miss their own highest. It's that atom's own barrier, with no field and no other defect. The charge is the whole cell's, and the barrier has no correction for its images. The film's strain energy is that of its atoms as they stand, with the guest taken away, over the untouched film. Its lasting change compares the last site with the first, each emptied and relaxed. Two of the film's atoms count as bonded up to 0.33 Å over their covalent radii's sum, unless both are Si, Ge, B or P and they share two or more N, O or C neighbours. A bond is listed as broken or made only if their distance also changes by over 0.5 Å, and a metal's contacts with metals, Si or Ge aren't listed.", "this_charge's_mean_energy_over_the_stablest_at_mid-gap_eV": {"r²SCAN": 0.0, "HSE06": 0.0}, "mean_barrier_eV": {"r²SCAN": 0.87, "r²SCAN+rVV10": 0.85, "PBEsol": 0.86, "HSE06": 0.97, "DD-PBE0": 0.97}, "methods_spread_percent_of_r²SCAN's": 14, "methods_agree_on_the_cells'_order": false, "rates": {"about": "log₁₀ of the rate a second of such a move, from each method's mean barrier, with an assumed prefactor of 10¹³ a second, no field, and the film and the charge unchanged. An error of 0.2 eV is 1.5 powers of ten at 400 °C.", "100 °C": {"r²SCAN": 1.2, "r²SCAN+rVV10": 1.5, "PBEsol": 1.4, "HSE06": -0.1, "DD-PBE0": -0.1, "r²SCAN's_slowest_and_fastest_cells": [1.1, 1.4]}, "400 °C": {"r²SCAN": 6.5, "r²SCAN+rVV10": 6.6, "PBEsol": 6.6, "HSE06": 5.7, "DD-PBE0": 5.7, "r²SCAN's_slowest_and_fastest_cells": [6.4, 6.6]}}, "by_cell": {"cell 1": {"search": "232 pulls and 4 bands met 76 sites and 19 converged saddles, in 8,885 force calls, of which the last 3,812 gained little or nothing.", "barrier_eV": {"r²SCAN": 0.88, "r²SCAN+rVV10": 0.89, "PBEsol": 0.83, "HSE06": 0.83, "DD-PBE0": 0.83, "RPA on r²SCAN's orbitals, at Γ only, with a screening cutoff of 400 eV": 0.84}, "r²SCAN": {"lowest_site": {"film's_bonds_changed": {"broken": {"W–O": 5}, "made": {"W–O": 4}}, "neighbours_Å": "O 1.90, O 1.95, O 1.98, O 2.33", "guest's_Bader_charge_e": 0.93, "cell's_moment_μB": 0, "film's_strain_energy_eV": -0.64, "atoms_within_3.6_Å_of_the_guest_xyz": "O 0.62 -0.45 1.74; O -1.91 -0.10 0.41; O -0.03 1.98 -0.08; O 2.05 -0.10 -1.10; W -0.83 3.08 -1.11; O -1.07 2.00 -2.62; W 1.84 -0.35 2.93"}, "highest_top": {"distance_from_the_lowest_site_Å": 3.5, "film's_bonds_changed_since_then": {"broken": {"W–O": 1}, "made": {"W–O": 1}}, "neighbours_Å": "O 1.88, O 1.92", "guest's_Bader_charge_e": 0.94, "cell's_moment_μB": 0, "film's_strain_energy_eV": -0.6, "atoms_within_3.6_Å_of_the_guest_xyz": "O -1.18 1.02 -1.05; O 0.80 0.37 1.70; O 2.59 1.02 -0.19; W 2.34 1.12 1.75; O 0.75 0.85 -3.26; W -2.31 2.28 -1.37"}, "hops": [{"top_eV": 0.88, "neighbours_at_the_top_Å": "O 1.88, O 1.92", "next_site_eV": 0.48, "neighbours_there_Å": "O 1.91, O 1.95, O 1.96", "guest_moves_Å": 6.1, "film's_largest_move_Å": 0.8, "lesser_sites_passed": 2}, {"top_eV": 0.79, "neighbours_at_the_top_Å": "O 1.85, O 1.87", "next_site_eV": 0.64, "neighbours_there_Å": "O 1.95, O 1.99, O 2.00", "guest_moves_Å": 2.1, "film's_largest_move_Å": 0.9}, {"top_eV": 0.86, "neighbours_at_the_top_Å": "O 1.82, O 1.84, O 2.12", "next_site_eV": 0.25, "neighbours_there_Å": "O 1.94, O 1.96, O 1.97", "guest_moves_Å": 3.6, "film's_largest_move_Å": 1.2, "lesser_sites_passed": 1}, {"top_eV": 0.66, "neighbours_at_the_top_Å": "O 1.85, O 2.34, O 2.40, O 2.42", "next_site_eV": 0.0, "neighbours_there_Å": "O 1.90, O 1.95, O 1.98, O 2.33", "guest_moves_Å": 3.3, "film's_largest_move_Å": 0.8}], "film's_bonds_changed_at_the_end": "none", "lasting_change_in_the_film_eV": 0.0}}, "cell 2": {"search": "327 pulls and 10 bands met 117 sites and 54 converged saddles, in 15,238 force calls, of which the last 4,386 gained little or nothing.", "barrier_eV": {"r²SCAN": 0.86, "r²SCAN+rVV10": 0.81, "PBEsol": 0.89, "HSE06": 1.12, "DD-PBE0": 1.1}, "r²SCAN": {"lowest_site": {"film's_bonds_changed": {"broken": {"W–O": 1}, "made": {"W–O": 1}}, "neighbours_Å": "O 1.92, O 1.94, O 1.98", "guest's_Bader_charge_e": 0.93, "cell's_moment_μB": 0, "film's_strain_energy_eV": 0.4, "atoms_within_3.6_Å_of_the_guest_xyz": "O 1.76 -0.67 0.39; O -1.73 0.80 0.36; O -0.46 -1.85 -0.55; W -1.97 -2.64 -0.63; O -3.16 -1.23 -0.17; W -3.35 0.53 0.93"}, "highest_top": {"distance_from_the_lowest_site_Å": 6.7, "film's_bonds_changed_since_then": {"broken": {"W–O": 1}, "made": {"W–O": 1}}, "neighbours_Å": "O 1.97, O 1.98", "guest's_Bader_charge_e": 0.94, "cell's_moment_μB": 0, "film's_strain_energy_eV": 0.53, "atoms_within_3.6_Å_of_the_guest_xyz": "O -1.25 -1.43 -0.49; O -1.40 1.28 0.56; O 1.14 1.27 -2.06; O 0.35 -2.11 1.67; O -1.35 0.77 -2.86; O 0.77 -1.19 -3.03; W -2.92 -1.77 -0.20; W -3.04 1.74 0.26; O 1.40 -3.18 -0.76; W 0.45 0.66 -3.49"}, "hops": [{"top_eV": 0.78, "neighbours_at_the_top_Å": "O 1.92, O 2.36", "next_site_eV": 0.42, "neighbours_there_Å": "O 1.88, O 2.00, O 2.08", "guest_moves_Å": 4.7, "film's_largest_move_Å": 1.9, "lesser_sites_passed": 4}, {"top_eV": 0.8, "neighbours_at_the_top_Å": "O 1.83", "next_site_eV": 0.22, "neighbours_there_Å": "O 1.99, O 2.00, O 2.01", "guest_moves_Å": 3.5, "film's_largest_move_Å": 0.8, "lesser_sites_passed": 1}, {"top_eV": 0.8, "neighbours_at_the_top_Å": "O 1.88", "next_site_eV": 0.51, "neighbours_there_Å": "O 1.91, O 1.98, O 2.20", "guest_moves_Å": 4.1, "film's_largest_move_Å": 2.4, "lesser_sites_passed": 3}, {"top_eV": 0.85, "neighbours_at_the_top_Å": "O 1.80", "next_site_eV": 0.42, "neighbours_there_Å": "O 1.85, O 1.86", "guest_moves_Å": 2.6, "film's_largest_move_Å": 0.4}, {"top_eV": 0.86, "neighbours_at_the_top_Å": "O 1.97, O 1.98", "next_site_eV": 0.1, "neighbours_there_Å": "O 1.89, O 1.90, O 2.06, O 2.23", "guest_moves_Å": 6.4, "film's_largest_move_Å": 0.6, "lesser_sites_passed": 5}, {"top_eV": 0.85, "neighbours_at_the_top_Å": "O 1.86, O 1.88", "next_site_eV": 0.69, "neighbours_there_Å": "O 1.99, O 2.03, O 2.16", "guest_moves_Å": 8.9, "film's_largest_move_Å": 2.2, "lesser_sites_passed": 7}], "film's_bonds_changed_at_the_end": {"broken": {"W–O": 1}, "made": {"W–O": 2}}, "lasting_change_in_the_film_eV": 0.0}}}, "run_times": ["further relaxations at one charge, in r²SCAN at the searches' cutoff, in our DFT code, 2 runs (109 atoms): 5,408 to 6,821 s each on 8 vCPUs (Intel Xeon).", "a stretch of the search for hops, in r²SCAN at the searches' cutoff, in our DFT code, 8 runs (109 atoms): 2,937 to 7,906 s each on 16 vCPUs (AMD EPYC, AMD EPYC 9755, AMD EPYC 9R45, Intel Xeon).", "single points in r²SCAN, with the search for lower states, in our DFT code, 7 runs (108 to 109 atoms): 188 to 1,683 s each on 8 vCPUs (AMD EPYC, Intel Xeon).", "single points in r²SCAN, then r²SCAN+rVV10, then PBEsol, with the search for lower states, in our DFT code, 6 runs (109 atoms): 149 to 338 s each on 8 vCPUs (AMD EPYC, Intel Xeon).", "single points in HSE06, then DD-PBE0, with the search for lower states, in our DFT code, 3 runs (109 atoms): 1,050 to 1,538 s each on 16 vCPUs (Intel Xeon).", "relaxations of the film with the guest taken out, in r²SCAN at the searches' cutoff, in our DFT code, 2 runs (108 atoms): 489 to 635 s each on 4 vCPUs (Intel Xeon).", "single point with r²SCAN, then the RPA, in our DFT code, 3 runs (109 atoms): 87 to 97 s each on one H100.", "bands that could complete a lower chain, in r²SCAN at the searches' cutoff, in our DFT code (109 atoms): 45 s on one H100.", "single points in HSE06, then DD-PBE0, with the search for lower states, in our DFT code, 3 runs (109 atoms): 21 to 27 s each on one H100."]}